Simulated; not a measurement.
{"formula": "YbS", "space_group": "Fm-3m", "property": "the optical frequencies, with the atoms that move in each", "method": {"name": "lattice dynamics at Γ, starting from the crystal as relaxed in RPBE", "program": "our DFT code", "run_in": "RPBE", "as_run": ["Our DFT code calculated the vibrations at Γ by perturbation theory in RPBE, for the relaxed crystal."], "in_general": "The harmonic frequencies at the zone centre of the primitive cell are calculated in the ground state's own method and magnetic order, for a metal or an insulator. They leave out the longitudinal shift, anharmonicity and the rest of the zone, so they can't show that a crystal is stable. Against 15 or more crystals' measurements, r²SCAN's and HSE06's highest frequency was typically 2 or 3% off, more if soft. Our DFT code gives the force constants, or VASP the forces on displaced atoms, from which our own scripts take them. The scripts impose the crystal's symmetry and the acoustic sum rule, and find the modes."}, "notes": ["Our DFT code calculated the vibrations at Γ by perturbation theory in RPBE, for the relaxed crystal."], "structure": {"cell": {"a": 5.673}, "sites": [["Yb", "4a", 0, 0, 0], ["S", "4b", 0.5, 0.5, 0.5]], "relaxed_in": "RPBE", "starting_structure": "a measured one from the Crystallography Open Database"}, "values": {"lowest_optical_vibration_at_Γ_in_cm⁻¹": 195, "highest_vibration_at_Γ_without_the_longitudinal_shift_in_cm⁻¹": 195}, "notes_on_the_results": {"notes": ["Optical vibrations at Γ in cm⁻¹: 195 (×3). Its kinetic energy is 84% S and 16% Yb.", "Each element's frequency in cm⁻¹, if one of its atoms moved in every primitive cell, all in step, with the other atoms held, as a root mean square over sites and directions: Yb 77 and S 179. The root mean square of all the frequencies at Γ, with the three acoustic ones as zero, is 138 cm⁻¹."]}, "run_times": {"this_calculation": ["Our DFT code, RPBE DFPT Γ-point phonons with their ground state (2 atoms, 16×16×16 k-mesh): 17 s on 4 vCPUs (Intel Xeon)."]}}